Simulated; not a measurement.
{"formula": "BaCoGa", "space_group": "P4/nmm", "property": "relaxed structure and formation energy", "method": {"name": "r²SCAN+rVV10", "program": "dft", "known_error": "On layered crystals in our tests, it missed measured formation enthalpies by 0.08 eV per atom and volumes by 1.9% on average. Its competing phases and elements may have used any of our builds. Put on one zero, their energies agreed within 0.13 meV per atom in nine of ten, but about one magnetic run in fifty ended in another state."}, "notes": ["A learned potential took the relaxation's first steps, and DFT finished it. No distortion of lower symmetry was looked for, except any that an order of spins or orbitals brings, so the crystal may be unstable against one.", "The hull is built from a list of measured and predicted phases of these elements, in the same method. Most of those were relaxed by a learned potential and then loosely by DFT, which in a few left the potential's cell as it was.", "In our tests the cohesive energies of 22 transition metals missed by 0.4 eV per atom on average, and a compound carries its elements' errors in proportion.", "The states at the Fermi level are averaged over about 0.1 eV.", "Our list of phases has no other structure of this formula, so none was compared.", "r²SCAN puts the magnetic metals Cr, Fe and Co too low in energy beside many of their compounds, so one that has been made can seem unstable, most of all where that element is among its competing phases. In our tests, the formation energies of CoSb, Co₂P, Zr₂Co, HfCo₂, FeGe, FeSi and Cr₃Si lay about 0.1 to 0.2 eV per atom above measured ones, but those of Pt's alloys with Cr or Fe (CrPt₃, FePt, FePt₃ and Fe₃Pt) lay about as far below.", "r²SCAN+rVV10 can give a metal moments that are too large, or that the real one lacks, and can choose the wrong order."], "structure": {"origin_choice": 2, "cell": {"a": 4.322, "c": 9.204}, "sites": [["Ba", "2c", 0.25, 0.25, 0.283], ["Co", "2a", 0.75, 0.25, 0], ["Ga", "2c", 0.25, 0.25, 0.8901]], "relaxed_in": "r²SCAN+rVV10", "before_relaxation": {"source": "a calculated one from the Alexandria database", "space_group": "P4/nmm", "origin_choice": 2, "cell": {"a": 4.312, "c": 8.906}, "sites": [["Ba", "2c", 0.25, 0.25, 0.2884], ["Co", "2a", 0.75, 0.25, 0], ["Ga", "2c", 0.25, 0.25, 0.8819]]}}, "values": {"formation_energy_eV_per_atom": -0.134, "energy_above_hull_meV_per_atom": 197, "cohesive_energy_eV_per_atom": 3.55, "band_gap_eV": 0.0, "states_at_fermi_level_per_eV_per_atom": 0.58, "unenhanced_sommerfeld_coefficient_mJ_per_K2_per_mol_of_atoms": 1.36, "density_g_per_cm3": 5.14, "volume_Å3_per_atom": 28.66, "magnetic_order": "ferrimagnetic", "kind_of_order_is_decided_in_this_method": true, "net_moment_μB_per_formula_unit": 0.41, "dimensions_of_bonding": 2, "is_polar": false, "nearest_neighbours_Å": {"Co–Ga": 2.39, "Ba–Co": 3.38}, "neighbours": {"Ba": "4 Co at 3.38 Å, 5 Ga (4 at 3.45 and 1 at 3.62 Å) and 4 Ba at 4.32 Å", "Co": "4 Ga at 2.39 Å, 4 Co at 3.06 Å and 4 Ba at 3.38 Å", "Ga": "4 Co at 2.39 Å and 4 Ba at 3.45 Å"}, "shortest_distances_of_other_pairs_Å": {"Ga–Ga": 3.66}, "lowest_mixture_of_other_formulas": [{"formula": "BaGa", "space_group": "P-1", "share_of_atoms": 0.667, "formation_energy_eV_per_atom": -0.496, "structure_is_by_analogy": true}, {"formula": "Co", "share_of_atoms": 0.333}], "energy_above_that_mixture_meV_per_atom": 197}, "notes_on_the_results": {"notes": ["The strongest bonds, judged by their lengths, form layers, and the shortest contact between those is Ba–Ba at 5.03 Å.", "The formation energy is relative to bcc Ba, ferromagnetic fcc Co (lower in r²SCAN+rVV10 than its usual form) and α-Ga."]}, "run_times": {"relaxation_and_ground_state": ["The learned potential PET-OMat, first guess at the structure, which DFT may not use (6 atoms): 13 s on 4 vCPUs (Intel Xeon).", "r²SCAN+rVV10 single point, 3 runs (6 atoms): from 10 s (294 k-points, light settings) to 60 s (294 k-points, spin-polarised, light settings) on 4 vCPUs (Intel Xeon), summing to 86 s.", "r²SCAN+rVV10 single point, 7 runs (spin-polarised, light settings): from 11 s (12 atoms, 147 k-points) to 44 s (24 atoms, 98 k-points) on 16 vCPUs (Intel Xeon), summing to 2.7 min.", "r²SCAN+rVV10 relaxation, with its SCF unconverged (6 atoms, 216 k-points, spin-polarised, 6 steps): 2.9 min on 16 vCPUs (Intel Xeon).", "r²SCAN+rVV10 relaxation, 2 runs (6 atoms, spin-polarised): 2.7 min (486 k-points, 8 steps) and 8.1 min (216 k-points, 10 steps) on 16 vCPUs (Intel Xeon).", "r²SCAN+rVV10 single point, 4 runs (6 atoms, spin-polarised, light settings): from 46 s (294 k-points) to 66 s (300 k-points) on 4 vCPUs (Intel Xeon), summing to 3.7 min.", "r²SCAN+rVV10 relaxation, 2 runs (6 atoms, spin-polarised): 31 s (216 k-points, 6 steps) and 43 s (512 k-points, 4 steps) on 16 vCPUs (Intel Xeon).", "r²SCAN+rVV10 single point with band energies (6 atoms, 512 k-points, bands at 144 k-points, spin-polarised): 53 s on 16 vCPUs (Intel Xeon).", "Together these used 5.3 vCPU-hours."]}}